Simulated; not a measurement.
{"formula": "BaCu2P2S6", "space_group": "P-1", "property": "Seebeck coefficient against doping and temperature", "of": {"carriers": "holes"}, "method": {"name": "Boltzmann equation at a constant relaxation time, on HSE06's bands with spin–orbit coupling, as our own script fitted them to its levels and r²SCAN's", "program": "The DFT code and BoltzTraP2 26.3.1", "known_error": "In our only tests with gaps over 1 eV in r²SCAN, on three oxides and TiCoSb, whose gaps reach 2.2 eV, it fell short of all 14 measured coefficients, typically by a third."}, "notes": ["BoltzTraP2 interpolated the bands from 604 k-points that symmetry leaves distinct, and misses further points near the edges by about 1 meV.", "Each mass is that of one parabolic band with as many holes and the same conductivity or Seebeck coefficient.", "The values without an axis are for grains of all orientations side by side. In so low a symmetry the axes are the conductivity's principal ones, which are found anew at each doping and temperature.", "While one sign of carrier conducts, the coefficient depends on how the relaxation time changes with energy, and not on its length. The second set of values has scattering in proportion to the density of states, which in doped crystals missed measurements by more, nearly always falling short, and sometimes had the wrong sign.", "Doping only moves the Fermi level in the static crystal's bands, which is crude at 10²¹ per cm³. Phonon drag and polarons are left out, and whether the crystal can be so doped or so heated isn't calculated.", "The remaining notes are on the crystal's structure and ground state.", "r²SCAN puts Cu's and Ag's filled d levels too high, so such a compound's gap is typically 0.6 to 1.1 eV too narrow, and can close."], "caution": "Some of these results are doubtful; see the notes after them.", "structure": {"cell": {"a": 6.139, "b": 6.161, "c": 8.112, "alpha": 70.87, "beta": 80.43, "gamma": 62.43}, "sites": [["Ba", "1a", 0, 0, 0], ["Cu", "2i", 0.2182, 0.0914, 0.3797], ["P", "2i", 0.4997, 0.5032, 0.3581], ["S", "2i", 0.195, 0.8228, 0.6596], ["S", "2i", 0.1921, 0.4873, 0.3172], ["S", "2i", 0.4969, 0.8434, 0.2115]], "relaxed_in": "r²SCAN", "starting_structure": "a calculated one from the Alexandria database"}, "values": {"net_doping_per_cm3": [1e+18, 1e+19, 1e+20, 1e+21], "seebeck_coefficient_microvolt_per_K": {"300 K": [586, 390, 214, 92], "600 K": [713, 515, 321, 145], "900 K": [767, 569, 372, 182]}, "seebeck_coefficient_with_scattering_by_density_of_states_microvolt_per_K": {"300 K": [486, 290, 110, 25], "600 K": [609, 412, 219, 68], "900 K": [682, 484, 288, 113]}, "seebeck_coefficient_by_axis_microvolt_per_K": {"best conducting": {"300 K": [586, 390, 215, 93], "600 K": [708, 510, 316, 137], "900 K": [755, 557, 359, 167]}, "second": {"300 K": [561, 366, 204, 112], "600 K": [753, 555, 360, 179], "900 K": [808, 610, 412, 220]}, "third": {"300 K": [615, 419, 226, 47], "600 K": [670, 472, 278, 105], "900 K": [732, 534, 338, 155]}}, "conductivity_over_relaxation_time_1e18_per_ohm_m_s": {"300 K": [0.018, 0.18, 1.6, 11], "600 K": [0.012, 0.12, 1.1, 9.2], "900 K": [0.0086, 0.086, 0.85, 7.4]}, "conductivity_over_relaxation_time_by_axis_1e18_per_ohm_m_s": {"best conducting": {"300 K": [0.033, 0.33, 3.0, 22], "600 K": [0.022, 0.22, 2.1, 17], "900 K": [0.015, 0.15, 1.5, 13]}, "second": {"300 K": [0.011, 0.11, 0.98, 8.2], "600 K": [0.0082, 0.082, 0.81, 7.5], "900 K": [0.0073, 0.073, 0.73, 6.9]}, "third": {"300 K": [0.009, 0.09, 0.86, 4.3], "600 K": [0.0053, 0.053, 0.49, 3.1], "900 K": [0.0032, 0.032, 0.31, 2.4]}}, "fermi_level_below_the_valence_band_top_eV": {"300 K": [-0.11, -0.05, 0.02, 0.12], "600 K": [-0.29, -0.17, -0.05, 0.09], "900 K": [-0.51, -0.33, -0.15, 0.05]}, "conductivity_mass_in_electron_masses": {"300 K": [1.6, 1.6, 1.7, 2.5], "600 K": [2.4, 2.4, 2.5, 3.1], "900 K": [3.3, 3.3, 3.3, 3.8]}, "seebeck_mass_in_electron_masses": {"300 K": [2.0, 2.1, 2.3, 3.3], "600 K": [2.7, 2.7, 2.8, 2.9], "900 K": [2.8, 2.8, 2.8, 2.7]}, "highest_power_factor_over_relaxation_time_1e10_W_per_m_K2_s": {"300 K": 11, "600 K": 20, "900 K": 25}, "doping_at_that_power_factor_per_cm3": {"300 K": 5e+20, "600 K": 7e+20, "900 K": 1e+21}, "seebeck_coefficient_at_that_power_factor_microvolt_per_K": {"300 K": 124, "600 K": 170, "900 K": 182}, "gap_of_these_bands_eV": 2.95}, "ground_state": {"method": "r²SCAN", "program": "dft", "energy_above_hull_meV_per_atom": 77, "magnetic_order": "none"}, "notes_on_the_results": {"notes": ["The bands are r²SCAN's, corrected by a fit to HSE06's own levels at 44 k-points. Near the edges the fit misses a point that is left out of it by about 6 meV, on average.", "The bands have a gap of 2.95 eV, against a gap of 2.05 eV in r²SCAN with spin–orbit coupling.", "Within 0.3 eV of their top, the valence bands have maxima at the zone-boundary point k = (0.5, 0, 0) (one valley), at the zone-boundary point k = (0, 0.5, 0) (one valley, 0.07 eV lower), at a point near k = (0.04, 0.03, −0.35) (2 valleys, 0.19 eV lower), at the zone-boundary point k = (0, 0, 0.5) (one valley, 0.22 eV lower) and further off at other points. Here k is in the reciprocal axes of the conventional cell. Valleys with a barrier of under 15 meV between them count as one.", "The highest power factor is sought among the dopings of 10¹⁷ to 10²¹ per cm³ that give the coefficient the carriers' own sign, and leave the Fermi level within 0.5 eV of the gap. At 900 K it is still rising at one of those limits."]}, "run_times": {"this_property": ["r²SCAN+SOC single point with band energies, 9 runs (11 atoms, 40 k-points): from 13 s (bands at 10 k-points) to 62 s (bands at 115 k-points) on 16 vCPUs (Intel Xeon), summing to 5.8 min.", "Gaussian-process model of a hybrid's correction to the bands, 3 runs: 3 to 4 s each on 4 vCPUs (AMD EPYC), summing to 10 s.", "HSE06+SOC single point with band energies, 2 runs (11 atoms, 18 k-points, light settings): 95 s (bands at 15 k-points) and 2.9 min (bands at 19 k-points) on 16 vCPUs (Intel Xeon).", "BoltzTraP2, band interpolation and Boltzmann transport (11 atoms, 11 bands, 604 irreducible k-points): 8 s on 4 vCPUs (AMD EPYC).", "BoltzTraP2, band interpolation and search for valleys (11 atoms, 11 bands, 604 irreducible k-points): 4 s on 4 vCPUs (AMD EPYC).", "Together these used 2.8 vCPU-hours."]}}